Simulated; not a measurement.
{"formula": "Bi6O8F", "space_group": "R-3", "property": "relaxed structure and formation energy", "method": {"name": "r²SCAN", "program": "dft", "known_error": "On oxides and halides in our tests, it missed measured formation enthalpies by 0.07 eV per atom and volumes by 1% on average. Its competing phases and elements may have used any of our builds. Put on one zero, their energies agreed within 0.13 meV per atom in nine of ten, but about one magnetic run in fifty ended in another state."}, "notes": ["A learned potential took the relaxation's first steps, and DFT finished it. No distortion of lower symmetry was looked for, except any that an order of spins or orbitals brings, so the crystal may be unstable against one.", "The hull is built from a list of measured and predicted phases of these elements, in the same method. Most of those were relaxed by a learned potential and then loosely by DFT, which in a few left the potential's cell as it was.", "Without spin–orbit coupling, which lowers free atoms of Tl, Pb, Bi and Po, the cohesive energy is too high.", "The states at the Fermi level are averaged over about 0.1 eV.", "A label such as O1 counts that element's sites, in the structure's order.", "The formation energy is relative to rhombohedral Bi, O₂ molecules and F₂ molecules.", "Our list of phases has no other structure of this formula, so none was compared."], "values": {"formation_energy_eV_per_atom": -1.275, "energy_above_hull_meV_per_atom": 112, "cohesive_energy_eV_per_atom": 3.76, "band_gap_eV": 0.0, "states_at_fermi_level_per_eV_per_atom": 0.24, "unenhanced_sommerfeld_coefficient_mJ_per_K2_per_mol_of_atoms": 0.57, "density_g_per_cm3": 9.1, "volume_Å3_per_atom": 17.04, "magnetic_order": "none", "formation_energy_with_spin_orbit_eV_per_atom": -1.121, "band_gap_with_spin_orbit_eV": 0.0, "states_at_fermi_level_with_spin_orbit_per_eV_per_atom": 0.37, "dimensions_of_bonding": 3, "is_polar": false, "nearest_neighbours_Å": {"Bi–O": 2.24, "Bi–F": 2.88}, "neighbours": {"Bi": "5 O (4 at 2.24 to 2.30 and 1 at 2.75 Å) and 1 F at 2.88 Å", "O1": "3 Bi at 2.29 Å", "O2": "4 Bi (2 at 2.24, 1 at 2.30 and 1 at 2.75 Å)", "F": "6 Bi at 2.88 Å"}, "shortest_distances_of_other_pairs_Å": {"Bi–Bi": 3.62}, "lowest_mixture_of_other_formulas": [{"formula": "Bi2O3", "space_group": "P2_1/c", "share_of_atoms": 0.778, "formation_energy_eV_per_atom": -1.284, "structure_is_from": "the Materials Project"}, {"formula": "BiOF", "space_group": "P4/nmm", "share_of_atoms": 0.2, "formation_energy_eV_per_atom": -1.944, "structure_is_from": "the Materials Project"}, {"formula": "Bi", "share_of_atoms": 0.022}], "energy_above_that_mixture_meV_per_atom": 112}, "structure": {"cell": {"a": 6.967, "c": 18.243}, "sites": [["Bi", "18f", 0.004, 0.3037, 0.5809], ["O", "6c", 0, 0, 0.3698], ["O", "18f", -0.0019, 0.3157, 0.4582], ["F", "3a", 0, 0, 0]], "relaxed_in": "r²SCAN", "before_relaxation": {"source": "a calculated one from the Alexandria database", "space_group": "R-3", "cell": {"a": 6.953, "c": 18.475}, "sites": [["Bi", "18f", 0.0031, 0.3064, 0.5818], ["O", "6c", 0, 0, 0.3628], ["O", "18f", 0.0013, 0.321, 0.4567], ["F", "3a", 0, 0, 0]]}}, "notes_on_the_results": {"notes": ["The values with spin–orbit coupling rest on a further run, with no atom moved. All the others leave it out. In our tests on four compounds of Pb, formation energies lay 0.12 eV per atom below measured enthalpies on average without the coupling, and 0.03 below with it. The coupling's change in the states at the Fermi level is only rough, above all near a band's edge, since its tetrahedra aren't corrected for the bands' curvature.", "Through its 5 O and 1 F, Bi shares edges with 7 Bi, and corners with 5 Bi (Bi–F/O–Bi 87 to 180°).", "No moments survive from a start with parallel spins.", "Its Fermi level lies about 0.6 eV above a gap of about 2.6 eV, with 1 electron between them for every 15 atoms."]}, "run_times": {"relaxation_and_ground_state": ["The learned potential PET-MAD, first guess at the structure, which DFT may not use (15 atoms): 15 s on 4 vCPUs (AMD EPYC).", "r²SCAN single point, 3 runs (15 atoms): from 10 s (98 k-points, light settings) to 16 s (50 k-points, spin-polarised) on 4 vCPUs (AMD EPYC), summing to 40 s.", "r²SCAN relaxation, 2 runs (15 atoms): 8 s (7×7×7 k-mesh, 2 steps) and 14 s (162 k-points, 7 steps) on 16 vCPUs.", "r²SCAN single point with band energies (15 atoms, 6×6×6 k-mesh, bands at 172 k-points): 9 s on 16 vCPUs (AMD EPYC).", "r²SCAN single point with density of states (15 atoms, 98 k-points, 784-point k-mesh for the density of states): 11 s on 16 vCPUs (AMD EPYC).", "r²SCAN+SOC single point with density of states (15 atoms, 98 k-points, 784-point k-mesh for the density of states): 30 s on 16 vCPUs (AMD EPYC).", "Together these used 23 vCPU-minutes."]}}